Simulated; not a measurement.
{"formula": "ZnScInS4", "space_group": "Imma", "property": "surface energy and band edges", "of": {"face": "(0 1 1)", "terminations": ["In, with Zn at 0.75 Å beneath it as cut", "Zn, with 4 S at 0.83 Å beneath it as cut"]}, "method": {"name": "r²SCAN on a slab", "program": "dft"}, "notes": ["The cut breaks 6.2 In–S (2.61 to 2.65 Å) and 4.1 Zn–S (2.36 Å) bonds per nm², for the two new faces together.", "The slab's two sides differ, so its energy and stress are their means, and any pair of numbers is in the order of the terminations.", "The slab is bare and stoichiometric. A learned potential (PET-OMat) chose its cut.", "The remaining notes are on the crystal's structure and ground state.", "The gap in r²SCAN is typically 20 to 30% too narrow, by our tests."], "caution": "Some of these results are doubtful; see the notes after them.", "structure": {"cell": {"a": 7.419, "b": 7.496, "c": 10.636}, "sites": [["Zn", "4e", 0, 0.25, 0.6273], ["Sc", "4c", 0.25, 0.25, 0.25], ["In", "4a", 0, 0, 0], ["S", "8h", 0, 0.0109, 0.2492], ["S", "8i", 0.2438, 0.25, 0.0062]], "relaxed_in": "r²SCAN", "starting_structure": "a calculated one from the Alexandria database", "slab": {"atoms": 42, "thickness_A": 18.4, "surface_cell": {"a": 7.42, "b": 7.49, "gamma": 60.3}}}, "values": {"mean_surface_energy_J_per_m2": null, "ionisation_energy_eV": null, "electron_affinity_eV": null}, "ground_state": {"method": "r²SCAN", "program": "dft", "energy_above_hull_meV_per_atom": 20, "magnetic_order": "none"}, "notes_on_the_results": {"notes": ["As cut, the slab has an electric field inside, from a polar cut or from charge that passes between its sides, and it wasn't relaxed. Another termination of this face needn't have one. Such a field tilts a slab's levels, and makes its energy depend on its thickness. So its figures are unreliable, and none is given as a value."], "on_the_method": {"known_error": "None applies, since it gives no value."}}, "run_times": {"this_property": ["The learned potential PET-OMat, first guess at the structure, which DFT may not use (14 atoms): 8 s on 4 vCPUs (Intel Xeon).", "The learned potential PET-OMat, screening and relaxations of candidate slabs, 4 runs (at most 128 atoms): from 50 s (1 face) to 3.9 min (12 faces) on 16 vCPUs, summing to 7.3 min.", "r²SCAN single point, 18 runs: from 11 s (56 atoms, 2 k-points, cell with vacuum) to 5.5 min (84 atoms, 32 k-points, cell with vacuum) on 16 vCPUs (AMD EPYC), summing to 23 min.", "r²SCAN single point, 4 runs: from 11 s (14 atoms, 36 k-points) to 34 s (56 atoms, 2 k-points, cell with vacuum) on 4 vCPUs (AMD EPYC), summing to 1.7 min.", "r²SCAN relaxation in a fixed cell, 6 runs (6 k-points, cell with vacuum): from 45 s (56 atoms, 7 steps) to 2.3 min (84 atoms, 8 steps) on 16 vCPUs (AMD EPYC), summing to 7.5 min.", "r²SCAN single point with band energies, 3 runs (84 atoms, cell with vacuum): from 1.8 min (12 k-points, bands at 17 k-points) to 2.2 min (6 k-points, bands at 17 k-points) on 16 vCPUs (AMD EPYC), summing to 6.0 min.", "r²SCAN single point with band energies (14 atoms, 3×3×3 k-mesh, bands at 1 k-point): 9 s on 4 vCPUs (AMD EPYC).", "HSE06 single point with band energies (14 atoms, 3×3×3 k-mesh, bands at 1 k-point): 13 s on 16 vCPUs (AMD EPYC).", "HSE06 single point, 3 runs (56 atoms, cell with vacuum): from 66 s (2 k-points) to 3.2 min (6 k-points) on 16 vCPUs (AMD EPYC), summing to 5.5 min.", "Together these used 13 vCPU-hours.", "These runs were for 4 cuts of its faces together."]}}